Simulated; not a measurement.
{"formula": "CaPdCu4", "space_group": "F-43m", "property": "orbital make-up of the electronic states", "method": {"name": "r²SCAN, with Löwdin's projections of the states", "program": "our DFT code", "known_error": "In our tests on 61 crystals, our DFT code and VASP agreed within 0.05 eV on a centre and 1 point on a share nine times in ten, but another choice of orbitals often changes a share by 10 to 60% of itself, and typically moves a centre by 0.1 eV, or by 0.3 for an early metal's d and 0.7 for a metal's p."}, "notes": ["Our DFT code projects the states on free atoms' orbitals, made orthogonal by Löwdin's method, and our own script averages over energy, so counts and shares are approximate.", "A shell's centre is the mean energy of the middle 80% of its filled states, over all its element's atoms, and its marks are the means around their 10% and 90% points. Its count includes its share of the bonds, so a formally empty shell has one too.", "Energies are from the Fermi level, and states are counted down to −12 eV. A shell may have gaps between its marks, so its centre is a mean and needn't be a level. Weight in a distant band can pull a mark far out, and the centre too.", "Densities of states are of both spins, and are converged to about 5%, except beside narrow peaks and in dips. Those at the Fermi level are averaged over about 0.1 eV, so beside a steep edge they take in its tail.", "The empty d shell of Ca is projected on for the shares, and not for the counts.", "The d shell of Ca is wide enough to take in part of the neighbours' states, so its weight at the Fermi level can be too high."], "caution": "Some of these results are doubtful; see the notes after them.", "structure": {"cell": {"a": 7.017}, "sites": [["Ca", "4a", 0, 0, 0], ["Pd", "4c", 0.25, 0.25, 0.25], ["Cu", "16e", 0.6242, 0.6242, 0.6242]], "relaxed_in": "r²SCAN", "starting_structure": "a calculated one from the Alexandria database"}, "values": {"filled_shells": {"Pd 4d": {"electrons_per_atom": 9.6, "centre_eV": -2.51, "lower_mark_eV": -4.1, "upper_mark_eV": -1.4}, "Cu 3d": {"electrons_per_atom": 9.8, "centre_eV": -3.02, "lower_mark_eV": -4.2, "upper_mark_eV": -1.8}}, "states_at_the_fermi_level_per_eV_per_atom": 0.26, "mean_states_per_eV_per_atom_in_ranges_from_the_fermi_level": {"−1.5 to 0 eV": 0.37, "−0.3 to 0 eV": 0.25, "0 to 0.3 eV": 0.31, "0 to 1.5 eV": 0.4}, "shares_at_the_fermi_level_percent": {"Cu 3d": 17, "Ca 3d": 14, "Pd 4d": 10, "the rest": 59}, "states_at_the_fermi_level_per_eV_per_atom_of_its_element": {"Ca 3d": 0.21, "Pd 4d": 0.15, "Cu 3d": 0.068}}, "ground_state": {"method": "r²SCAN", "program": "our DFT code", "energy_above_hull_meV_per_atom": 44, "magnetic_order": "none"}, "notes_on_the_results": {"notes": ["Within 1.5 eV of the Fermi level the density of states, per eV and atom and averaged over about 0.1 eV, is highest (1.22) at the lower end of that range. Within 1.5 eV of the Fermi level it is lowest (0.21) at the upper end of that range.", "The rest of the states lies in shells that aren't named, such as most elements' outer s, or in no orbital, as between the atoms. At the Fermi level it is so large that the named shells are a poor description. Most metals' empty p shells aren't projected on, so their neighbours' counts and shares take in part of that weight."]}, "run_times": {"this_property": ["Our DFT code, r²SCAN single point with density of states, 2 runs (6 atoms, 9×9×9 k-mesh, 16×16×16 k-mesh for the density of states): 39 to 40 s each on 4 vCPUs (Intel Xeon).", "Of these, the runs added for the analysis of the shells (methods run: r²SCAN) used 2.6 vCPU-minutes.", "Of these, the runs added for the analysis of the Fermi level (methods run: r²SCAN) used 2.7 vCPU-minutes.", "A calculation may also rest on runs that weren't added for it."]}}